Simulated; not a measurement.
{"formula": "Y3Zr3IrTe2", "space_group": "P-62m", "property": "Mössbauer parameters", "of": {"nucleus": "193Ir"}, "method": {"name": "r²SCAN", "program": "dft", "known_error": "These runs use's own PAW data, which differ from the ground state's."}, "notes": ["Spin–orbit coupling is left out, which can move the gradients at and beside Ir and Te. In our tests it moved some heavy elements' by next to nothing, and Bi's in Bi₂Se₃ by over half."], "structure": {"cell": {"a": 8.09, "c": 3.886}, "sites": [["Y", "3f", 0.3991, 0, 0], ["Zr", "3g", 0.7649, 0, 0.5], ["Ir", "1a", 0, 0, 0], ["Te", "2d", "1/3", "2/3", 0.5]], "relaxed_in": "r²SCAN", "starting_structure": "a calculated one from the Open Quantum Materials Database"}, "values": {"sites": {"Ir": {"isomer_shift_mm_per_s": 2.55, "quadrupole_splitting_mm_per_s": 3.85, "Vzz_1e21_V_per_m2": 24.9, "asymmetry": 0, "Vzz_axis": "along c"}}}, "ground_state": {"method": "r²SCAN", "program": "dft", "energy_above_hull_meV_per_atom": 70, "magnetic_order": "none"}, "notes_on_the_results": {"notes": ["The parameters are for atoms at rest. Velocities are for the γ ray of 73 keV. The splitting has the sign of eQVzz, for the ground level's tabulated quadrupole moment Q of +751 mb (Stone, IAEA, INDC(NDS)-0833, 2021).", "By Löwdin's projections in the DFT code, Ir's d orbitals hold 7.89 electrons, and dxy + dx²−y² − (dxz + dyz)/2 − dz² is +0.13, with z along the axis of Vzz. These counts move charge from anions to cations, so they compare only between sites with like neighbours, and to about 0.03 electron. A positive imbalance makes Vzz more positive, but uneven p orbitals, which aren't counted, often outweigh it.", "The isomer shift is against Ir metal, from the density at the nucleus by a straight line that is fitted to the measured shifts of 7 sites. So few sites make the known error itself unsure, and five of them are complex ions, which we calculated in salts of our own choice."]}, "run_times": {"this_property": ["r²SCAN single point with electric field gradients (9 atoms, 2,100 k-points): 77 s on 4 vCPUs (Intel Xeon).", "r²SCAN single point with electric field gradients on a coarser k-mesh as a check (9 atoms, 1,024 k-points): 81 s on 4 vCPUs (Intel Xeon).", "r²SCAN single point (9 atoms, 468 k-points): 34 s on 4 vCPUs (AMD EPYC).", "Together these used 13 vCPU-minutes."]}}